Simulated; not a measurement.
{"formula": "Ba7AgBi2O2", "space_group": "I4/mmm", "property": "altermagnetism and spin splitting", "method": {"name": "r²SCAN+rVV10", "program": "dft", "known_error": "Its classing of a given order agreed with a second analysis for all 137 antiferromagnets in our tests, so it is as sure as the calculated order and structure."}, "notes": ["These values belong to the calculated collinear order, which may well not be the real one, and another order would have others.", "In the calculated order, spins are opposed in half of the Ag–Ag pairs at 5.34 Å and in all at 7.55 Å. The real crystal's pattern can be another.", "The values leave out spin–orbit coupling.", "The remaining notes are on the crystal's structure and ground state.", "r²SCAN+rVV10 can give a metal moments that are too large, or that the real one lacks, and can choose the wrong order."], "caution": "The crystal's structure or ground state is in some doubt; see the notes after the results.", "structure": {"cell": {"a": 5.34, "c": 29.256}, "sites": [["Ba", "2a", 0, 0, 0], ["Ba", "4e", 0, 0, 0.1994], ["Ba", "8g", 0, 0.5, 0.0945], ["Ag", "2b", 0, 0, 0.5], ["Bi", "4e", 0, 0, 0.3207], ["O", "4e", 0, 0, 0.0949]], "relaxed_in": "r²SCAN+rVV10", "starting_structure": "a calculated one from the Alexandria database"}, "values": {"is_altermagnet": false, "largest_spin_moment_within_a_sphere_μB": 0.34}, "ground_state": {"method": "r²SCAN+rVV10", "program": "dft", "energy_above_hull_meV_per_atom": 41, "magnetic_order": "antiferromagnetic"}, "notes_on_the_results": {"notes": ["It isn't an altermagnet, since a translation takes one spin's atoms to the other's, which makes the two spins' bands the same at every k-point. None of the orders that were searched is one.", "The remaining notes are on the crystal's structure and ground state.", "In its magnetic order, a distortion strains the crystal by up to 0.3% and shifts atoms by up to 0.02 Å, which is averaged out in the structure that is given.", "The ground state's bands, in r²SCAN+rVV10, touch or overlap only slightly, and that functional can close a real gap."]}}